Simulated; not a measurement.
{"formula": "BaGeO3", "space_group": "C2/c", "property": "point defect", "of": {"defect": "Cl on O's site", "site": ["O", "8f", 0.2212, 0.4085, 0.3885]}, "method": {"name": "HSE06 supercell at one k-point, with the atoms held where r²SCAN left them after a search in PBEsol, and corrected for its size", "program": "VASP 6.6.1, with our DFT code for the band gap and the permittivities, and pydefect 0.10.1 for the correction"}, "notes": ["The remaining notes are on the crystal's structure and ground state.", "The gap in r²SCAN is typically 20 to 30% too narrow, by our tests."], "caution": "Some of these results are doubtful; see the notes after them.", "values": {"host_band_gap_eV": 5.42, "stable_charges": [1, -1], "transition_levels": [{"charges": "+1/-1", "above_valence_band_eV": 3.35, "below_conduction_band_eV": 2.07}]}, "structure": {"cell": {"a": 13.221, "b": 7.651, "c": 11.681, "beta": 111.69}, "sites": [["Ba", "4c", 0.25, 0.25, 0], ["Ba", "8f", 0.0869, 0.2404, 0.4993], ["Ge", "4e", 0, 0.8319, 0.25], ["Ge", "8f", 0.1243, 0.4577, 0.2468], ["O", "4e", 0, 0.3635, 0.25], ["O", "8f", 0.0479, 0.069, 0.8919], ["O", "8f", 0.1093, 0.3078, 0.7484], ["O", "8f", 0.1253, 0.409, 0.1037], ["O", "8f", 0.2212, 0.4085, 0.3885]], "relaxed_in": "r²SCAN", "starting_structure": "a calculated one from the Alexandria database"}, "ground_state": {"method": "r²SCAN", "program": "our DFT code", "energy_above_hull_meV_per_atom": 0, "magnetic_order": "none"}, "notes_on_the_results": {"notes": ["Charges from +1 to −1 were calculated, in a supercell of 90 atoms whose images lie 11.7 Å apart. There, at one mean-value k-point, away from Γ, VASP relaxed 13 defect structures with PBEsol, and then, with r²SCAN, the best at each charge that the defect held. A relaxation stops, often at its first step in the second functional, once it is predicted to gain under 4 meV more in the first or 8 meV in the second, and that gain is counted. One that runs out of steps may have up to 50 meV left. The size correction (after Kumagai and Oba) uses a static permittivity of 7.2 to 8.8 by axis. Of three sites it is on the one that is lowest at a charge of +1, by 0.03 and 1.13 eV in PBEsol. Its other charges were started only there, and on another site its levels may differ. Of the five sites that O has, only three were calculated.", "VASP then ran HSE06 on three of the defect's structures and on the perfect cell, with the atoms held. Those are the states that were stable in r²SCAN or might become so, and the hybrid hasn't tested any other charge. The valence-band top is the perfect cell's highest level, moved by r²SCAN's step from its k-point to the true top, and the gap of 5.4 eV is HSE06's by our DFT code.", "As the Fermi level rises through the gap, the defect's charge goes from +1 to −1. (+1/−1) lies 3.35 eV above the valence-band top and 2.07 eV below the conduction-band bottom. It takes more than one electron at once (negative U), and there the charge 0 lies 0.38 eV higher.", "Counting from the valence-band top, the study from r²SCAN's energies, in the same gap, has (+1/−1) at 3.18 eV.", "At a charge of +1, it has 1 Ge at 2.16 Å and 1 Ba at 2.91 Å, where O had 1 Ge at 1.72 Å and 1 Ba at 2.64 Å, and lies 0.3 Å off the site. At a charge of −1, it has 3 Ge at 2.90 to 2.97 Å, 8 O at 3.04 to 3.33 Å and 6 Ba at 3.42 to 3.82 Å, where O had 1 Ge at 1.72 Å, 2 Ba at 2.64 to 2.86 Å and 2 O at 2.79 to 3.09 Å, and lies 2.8 Å off the site.", "At a charge of −1 it has moved so far that it is really an interstitial beside a vacancy. Only the nearest neighbours are listed, so longer bonds may be left out.", "HSE06 often makes so wide a gap too narrow, by a few tenths of an eV or, in the widest, by over 2 eV, so levels may lie further from one edge or both than is given, and one just inside the true gap may be missed."], "on_the_method": {"known_error": "Twenty donors' levels were 0.13 eV from measured ones on average, but the eight deeper than 0.1 eV were 0.3 off and the worst 1.2."}}, "run_times": {"this_property": ["Our DFT code, r²SCAN single point (30 atoms, 18 k-points): 13 s on 4 vCPUs (AMD EPYC).", "Our DFT code, HSE06 single point with band energies (30 atoms, 15 k-points, bands at 1 k-point): 3.1 min on 16 vCPUs (AMD EPYC).", "Our DFT code, r²SCAN single point with band energies (30 atoms, 42 k-points, bands at 4 k-points): 9 s on 16 vCPUs (AMD EPYC).", "Our DFT code, r²SCAN DFPT Γ-point phonons, permittivity and Born charges with their ground state (30 atoms, 18 k-points, further k-points of its own for the field's response): 1.8 min on 16 vCPUs (AMD EPYC).", "pydefect, finite-size charge corrections, 14 runs: 2 to 3 s each on 4 vCPUs (AMD EPYC), summing to 32 s.", "Its runs, timed or not, include those on the perfect crystal, and the semilocal search for the defect's structures."]}}